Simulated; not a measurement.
{"defect": "F in place of O", "place": "8.4 Å from the electrode's outer plane at interface 1, in the monoclinic HfO₂", "stack": "monoclinic HfO₂(001) between TiN(111) electrodes", "series": ["F in place of O, in a stack of monoclinic HfO₂(001) between TiN(111) electrodes, by its depth", "Impurities in place of O in the middle of the oxide, in a stack of monoclinic HfO₂(001) between TiN(111) electrodes, by the element", "F in place of O in the middle of the oxide, for monoclinic HfO₂ between electrodes, by the electrode"], "model": "The clean cell has 356 atoms and an area of 159 Å², with sides of 15.3 and 10.4 Å. It repeats the electrode and the oxide with no vacuum, so it's a shorted capacitor with two interfaces, whose outer planes of metal are 18.3 Å apart. The electrode is 7 atomic planes of rock-salt TiN(111), ending in Ti. It's strained by +2.5% and 0.0% in the plane, to fit the oxide, which has r²SCAN's lattice. The oxide has its exact formula, with no further oxygen for the electrode. From interface 1 to 2, its planes of 12 cations have 12, 24, 24, 24, 24, 24 and 12 O atoms before, between and after them. The learned potential PET-MAD annealed its faces from 2200 K, with springs that kept the electrode whole and the layers from mixing. r²SCAN took the lowest of 3 such stacks, tried 28 local disturbances on it (none of the last round lowered it by over 0.06 eV), and relaxed its atoms and period. It is one model, and a real interface has many structures.", "method": "Plane-wave PAW DFT, with waves that fade out about a cutoff of 510 eV and end at 561, a shifted 2×2×1 k-mesh and 0.2 eV of Gaussian smearing, extrapolated to none. The meta-GGA r²SCAN and the screened hybrid HSE06 each relaxed all the atoms, and the meta-GGA LAK is a single point on r²SCAN's structures. Each functional's last run had a search for lower electronic states, and a free spin unless a note says otherwise. A hybrid gives the oxide the widest gap of these, and is the least suited to the metal. The learned potential PET-MAD relaxed 12 starts at this site. r²SCAN relaxed 1 of the resulting forms, and then the lowest with its ions moved as for a higher and a lower charge. HSE06 began from r²SCAN's lowest, from any near rival of another charge, and with those moves if a level lay near the Fermi level. Before r²SCAN's lowest form was chosen, another learned potential relaxed 64 distortions of the best so far, which gave no new form to try. The lattice is the clean stack's. Every formation energy includes r²SCAN's step to a 4×4×1 mesh, which is −0.01 eV. The oxide's band edges are its bulk's in the same functional, lined up by the potential at its inner atoms. The cell is neutral, so any charge on the defect comes from the electrodes, whose Fermi level sets it. Every value is for this cell's 6.3 × 10¹³ defects per cm², with no correction to a lone defect. Inside the oxide that density favours smaller charges, lowers a positive defect's levels and raises a negative one's. No value has vibrations or temperature.", "known_errors": "Against 10 measured barriers for electrons, in stacks with stoichiometric interfaces, HSE06 was 1.34 eV off on average (42% of their size), mostly too low. That failed our check, as it did no better between like cases than predicting no change. Against 8 measured barriers for electrons, in stacks with oxidised interfaces, HSE06 was 0.80 eV off on average (25% of their size), mostly too low. That failed our check, as it did no better between like cases than predicting no change. A defect's shift of the barrier had the measured sign in 9 of 9 cases in HSE06, as a median over sites, though 7 of those medians were under 0.1 eV. No formation energy or size of a shift was checked. Where this model's barriers differ from a real gate's, a defect inside the oxide can take another charge there, and its energy differs by about its charge times that. In r²SCAN, doubling the cell's area (at one k-point) lowered the formation energies of charged defects inside the oxide by 0.07 to 0.21 eV in HfO₂ (four cases, averaging 3.5% of their mean size) and by 0.4 to 0.5 eV in SiO₂ (three, 23%). It moved two in amorphous Al₂O₃ by −0.1 and +0.7 eV, the second of which had rebuilt the small cell's glass, and two at an interface by up to 0.06 eV. A harder search, from other random starts, agreed within 0.02 eV in 22 of 23 sampled cases, and lowered one O vacancy in a glass by 1.4 eV (23%). Both used only PET-MAD. Further starts from another learned potential lowered 5 of 50 cases by over 0.1 eV, by a median of 0.4 eV (19%) and up to 4.8, and the method says whether this case had those. No search annealed, so a lower form can still be missed, above all in a glass.", "notes": ["HSE06 gave no result. It ran out of memory or crashed, on the largest machine too."], "conventions": "A formation energy exchanges atoms with F₂ molecules and O₂ molecules. Edges and peaks count from the Fermi level, and the near atoms' places from the defect, with z rising through the oxide from interface 1 to 2. The barrier runs from the Fermi level to the oxide's conduction edge, and HSE06's is for its own relaxed stack. The bands' shift fades towards a far electrode because the two are shorted. A peak is one in the density of Kohn–Sham states on the oxide's atoms near the defect, between −5 and +2.8 eV, and isn't a charge transition level. An orbital of both spins that lay wholly on those atoms would count as two states. The defect's charge state counts from the clean site, and is inferred from the count of electrons, the spin and the electrode's gain of Bader electrons, where those agree. Other charge states are given if they were found within 0.7 eV in r²SCAN, or 0.35 in HSE06. The electrode's gain is a tenth to four fifths of the charge, since the oxide's polarisation offsets part of it, and its outer layer can take part.", "the_site_in_the_clean_stack_in_r²SCAN": [{"atom": "O240", "bonds_angstrom": ["Hf 2.03", "Hf 2.05", "Hf 2.13"], "bader_charge": -1.34}], "formation_energy_eV": {"LAK": 0.8, "r²SCAN": 0.87}, "inferred_charge_state": {"LAK": "not clear", "r²SCAN": "not clear"}, "electron_barrier_of_the_clean_interface_eV": {"LAK": 0.58, "r²SCAN": 0.5}, "agreement_of_the_functionals": {"formation_energy": "the same sign in all, with a spread of 0.07 eV, or 8% of its mean size"}, "relaxed_structure": {"r²SCAN": {"bonds_angstrom": {"F357": {"Hf231": 2.16, "Hf228": 2.19, "Hf264": 2.26}}, "largest_move_of_a_host_atom_angstrom": {"within 5 Å": 0.15, "beyond": 0.05}, "near_atoms_angstrom": {"F357": [0.0, 0.0, 0.0], "Hf231": [1.77, -1.19, -0.31], "Hf228": [-1.32, 1.58, -0.74], "Hf264": [-0.83, -0.72, 1.98], "O252": [-2.27, 0.45, 0.9], "O257": [0.91, -1.75, 1.58], "O204": [-0.44, 0.74, -2.47], "O276": [0.35, 0.84, 2.57], "O222": [0.46, 2.54, -0.96], "O221": [0.46, -2.55, -1.01], "O214": [2.33, 0.31, -1.67], "O250": [2.74, 0.41, 0.93], "O245": [-1.88, -2.18, 0.68], "O216": [-2.82, 0.38, -1.67], "O246": [-1.92, 3.0, 0.68], "Hf233": [-3.48, -1.11, -0.3], "Hf268": [2.09, 1.91, 2.35]}}}, "electrons": {"LAK": {"oxide_edges_nearest_the_defect_in_the_clean_stack_eV": {"valence": -4.01, "conduction": 0.79}, "those_edges_as_the_layer_of_defects_shifts_them_eV": {"valence": -4.2, "conduction": 0.6}, "peaks_that_it_adds_in_that_gap": "none found", "bader_electrons_gained_by_the_electrode": -0.05, "bader_charges": {"F357": -0.82, "Hf231": 2.77, "Hf228": 2.79, "Hf264": 2.78}, "their_changes_from_the_clean_stack": {"Hf231": 0.0, "Hf228": 0.01, "Hf264": 0.0}, "spin_on_the_near_atoms_muB": 0.0, "shift_of_the_oxide's_bands_eV_by_distance_from_that_interface": {"4 Å": -0.08, "6 Å": -0.16, "9 Å": -0.18, "12 Å": -0.14, "15 Å": -0.07}}, "r²SCAN": {"oxide_edges_nearest_the_defect_in_the_clean_stack_eV": {"valence": -3.89, "conduction": 0.69}, "those_edges_as_the_layer_of_defects_shifts_them_eV": {"valence": -4.07, "conduction": 0.51}, "peaks_that_it_adds_in_that_gap": "none found", "bader_electrons_gained_by_the_electrode": 0.01, "bader_charges": {"F357": -0.81, "Hf231": 2.72, "Hf228": 2.74, "Hf264": 2.73}, "their_changes_from_the_clean_stack": {"Hf231": 0.0, "Hf228": 0.02, "Hf264": 0.0}, "spin_on_the_near_atoms_muB": 0.0, "shift_of_the_oxide's_bands_eV_by_distance_from_that_interface": {"4 Å": -0.08, "6 Å": -0.15, "9 Å": -0.17, "12 Å": -0.13, "15 Å": -0.07}}}, "run_times": ["search of the defect's forms with the learned potential PET-MAD (356 atoms): 172 s on 16 vCPUs (Intel Xeon).", "relaxation with r²SCAN, 4 runs (356 atoms): 173 to 4,915 s each on 32 vCPUs (AMD EPYC, AMD EPYC 9755).", "single point with r²SCAN (356 atoms): 2,931 s on 32 vCPUs (AMD EPYC).", "relaxations with a learned potential, and not DFT (356 atoms): 13 s on one shared H100.", "single point with r²SCAN, 2 runs (356 atoms): 119 to 130 s each on one H100.", "single point with r²SCAN (356 atoms): 140 s on one H200.", "single point with HSE06, 2 runs (356 atoms): 1,555 to 3,213 s each on one H200.", "relaxation with HSE06 (356 atoms): 470 s on one H200.", "relaxation with HSE06 (356 atoms): 636 s on one H100.", "single point with HSE06, with no result as it ran out of memory: 1,635 s on one H100.", "run in the DFT code that needed a larger machine (356 atoms): 8,380 s on 60 vCPUs (Intel Xeon).", "single point with LAK (356 atoms): 3,915 s on 32 vCPUs (AMD EPYC).", "single point with LAK (356 atoms): 149 s on one H100."]}